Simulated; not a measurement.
{"material": "amorphous SiO₂/largely crystalline HfO₂ with an oxide layer of 75% Mg and 25% Zr", "family": "dipole layers between amorphous silica and largely crystalline hafnia", "design": {"dopant": "Zr", "codopant": "Mg", "share": 75}, "added_cations_1e14_per_cm2": {"Mg": 5.44, "Zr": 1.81}, "method": "Learned potentials made this structure. NEP89 quenched the two films, and PET-MAD relaxed them, and then, with every mass set to 25 u, melted the middle of the stack at 5000 K, held it at 3200 K for 4.5 ps, cooled it to 1400 K in 9 ps and then to 100 K, and relaxed it. r²SCAN at 500 eV (PAW, Γ point, dipole correction) then relaxed it for up to 12 steps, towards 0.12 eV/Å. Atoms tagged 0 stayed where the potentials put them, and those tagged 2 moved as one body. The undoped stacks' and crystalline oxides' values were calculated beforehand in the DFT code, with the same PAW files. A threshold shift is the vacuum step of a blank, which is the same stack with a layer of HfO₂, less this stack's.", "check_against_measurements": "This method missed its check: for six elements, differences between mean shifts were 0.32 V off, where 0.25 was allowed and predicting no change gives 0.44. That supports a large change's direction, and not its size. The other quantities are unchecked. No measured shift was compared for Zr.", "limits": "There is no silicon channel, gate metal or fixed charge, and the layer was put at the interface by hand. The potentials have no explicit long-range electrostatics. PET-MAD's energies favour large dipoles more than r²SCAN's do, so it probably exaggerates differences between layers. The slab's free faces can set its gap. The melt's height is fixed by an assumed volume for each oxide, which the added thickness mostly repeats.", "note": "This is one small glass. Its step scatters from glass to glass by 0.6 to 1.2 V, depending on the layer, so only the mean of many is a prediction. A state's shares are as the DFT code divides it among the atoms, and another division would give other shares.", "zero_of_the_shifts": "The blank only adds HfO₂ to HfO₂, which should shift nothing, yet its vacuum step lies 0.26 ± 0.05 V from that of the stack with no layer, for an unknown cause. So the zero of these shifts is unsure by about that much, and those from the blank were mostly more negative than the measured ones. This layer's mean shift is negative from the blank and positive from the stack with no layer, so the calculation doesn't show which way it moves a threshold.", "threshold_shift_of_all_cells_V": {"mean": -0.155, "standard_error": 0.074, "cells": 128, "mean_from_the_stack_with_no_layer": 0.11}, "r2SCAN": {"vacuum_step_hafnia_less_silica_eV": -2.209, "slab_gap_eV": 3.781, "highest_filled_state_shares": {"O": 0.95, "Si": 0.04, "Hf": 0.0, "Zr": 0.0, "Mg": 0.01}, "lowest_empty_state_shares": {"O": 0.42, "Si": 0.0, "Hf": 0.56, "Zr": 0.01, "Mg": 0.01}, "threshold_shift_V": 0.286, "largest_force_left_eV_per_angstrom": 0.091, "dopants": {"Mg": {"effective_coordination_number": 4.35, "oxygen_bond_angstrom": 2.016, "share_of_its_oxygens_on_Si": 0.41, "share_of_its_oxygens_on_Hf": 0.64}, "Zr": {"effective_coordination_number": 4.47, "oxygen_bond_angstrom": 2.031, "share_of_its_oxygens_on_Si": 0.11, "share_of_its_oxygens_on_Hf": 0.67}}, "Si_O_Si_bridges": 41, "oxygens_on_one_Si": 14, "O_O_bonds": 0}, "structure_from_the_learned_potentials": {"cell_angstrom": [10.5, 10.5, 28.0], "elements": "O O O O O Si O Si O O O O Si O Si O Si O Si O O O O Si O Si Si Si O Si O O O Si O Si Si O Si Si O O Si O O Si O Si O O O O O O O Si Si O O O O Si O O O O O O Si O O Si O O O O Hf O Hf Hf Hf Hf O O O O O O O Hf O O O O O O Hf O Hf Hf O O O O O O Hf O O O O Hf O Hf O O O Hf O Hf O O O O Hf O O O O O Hf Hf Hf O O Hf Hf O O Hf O Hf Hf Hf O O O Zr Mg O O Mg Mg O O Mg O Mg O Zr O Mg", "tags": "111010001010100110011111111010010001111111010010001100111010000001000010112111222221212221211121221211112122112121212222221122122212111112112112111111111111111111", "positions_angstrom": [[4.612, 1.872, 10.168], [2.449, 7.818, 9.766], [6.232, 6.511, 15.829], [7.817, 4.798, 7.821], [1.622, 4.672, 10.94], [1.522, 1.25, 6.071], [5.402, 3.393, 7.564], [4.64, 0.647, 6.202], [3.68, 10.431, 14.523], [2.52, 8.545, 5.251], [3.97, 4.729, 9.569], [1.077, 5.396, 6.551], [4.456, 0.487, 9.294], [9.558, 6.74, 7.783], [8.636, 4.002, 6.665], [9.485, 0.927, 9.094], [2.413, 7.598, 11.361], [3.071, 0.876, 5.957], [10.462, 2.067, 8.424], [6.926, 8.461, 11.545], [2.734, 8.809, 12.355], [7.767, 6.817, 9.701], [6.187, 2.648, 12.391], [6.966, 5.069, 15.705], [10.035, 0.683, 11.767], [10.352, 7.174, 12.906], [6.369, 9.96, 11.278], [1.106, 8.886, 5.968], [7.728, 4.655, 14.346], [4.436, 5.568, 5.569], [0.708, 10.421, 5.508], [0.574, 2.857, 9.664], [4.964, 9.688, 5.568], [10.241, 6.297, 6.363], [1.336, 2.779, 5.465], [5.275, 10.378, 14.178], [3.213, 4.914, 10.989], [5.977, 9.061, 14.736], [4.759, 2.476, 11.716], [9.166, 0.206, 10.544], [3.449, 6.383, 11.616], [9.638, 5.057, 9.789], [2.011, 4.146, 6.097], [10.302, 5.822, 13.828], [1.316, 8.785, 7.595], [4.153, 4.334, 8.049], [4.028, 3.937, 11.953], [5.995, 3.208, 6.04], [0.04, 7.7, 5.585], [4.352, 5.691, 7.19], [3.998, 5.505, 17.253], [8.897, 6.936, 12.099], [7.597, 3.036, 5.934], [9.241, 5.176, 5.696], [2.999, 10.272, 9.102], [0.144, 4.066, 10.626], [8.244, 7.854, 10.86], [9.753, 3.099, 7.406], [9.237, 9.025, 10.368], [5.626, 4.54, 5.175], [3.855, 8.33, 7.49], [4.02, 8.399, 5.86], [4.667, 7.1, 5.124], [5.421, 1.825, 5.436], [1.115, 1.322, 7.616], [5.32, 9.858, 10.067], [2.792, 3.655, 7.451], [5.012, 0.698, 7.786], [2.661, 8.774, 8.512], [3.067, 4.83, 5.055], [5.823, 3.838, 15.708], [8.626, 5.834, 8.751], [3.799, 8.028, 18.06], [2.348, 5.489, 15.3], [2.244, 1.995, 22.943], [2.185, 5.565, 19.272], [2.728, 1.834, 14.156], [6.698, 8.278, 17.829], [7.493, 8.393, 22.516], [2.242, 5.806, 21.421], [0.493, 8.394, 22.519], [0.493, 3.142, 22.518], [7.493, 6.92, 21.128], [9.101, 8.429, 19.0], [0.492, 9.644, 20.934], [3.431, 2.666, 15.938], [0.494, 1.671, 21.129], [5.744, 7.248, 22.942], [0.494, 4.394, 20.936], [0.523, 4.166, 18.745], [9.241, 9.687, 22.89], [1.174, 0.647, 14.276], [7.374, 2.169, 17.42], [0.471, 5.506, 17.185], [9.242, 1.995, 22.942], [0.628, 2.943, 16.765], [3.994, 8.393, 22.52], [7.492, 1.67, 21.128], [5.414, 1.962, 16.815], [5.742, 5.806, 21.42], [3.99, 0.67, 17.37], [1.277, 3.204, 13.901], [2.332, 3.031, 18.782], [9.817, 3.646, 11.958], [2.242, 7.246, 22.945], [0.81, 7.925, 18.021], [5.742, 0.557, 21.418], [9.243, 7.246, 22.944], [5.83, 0.222, 19.272], [9.235, 0.451, 19.281], [3.991, 4.392, 20.937], [0.318, 9.685, 18.853], [7.492, 9.644, 20.932], [7.35, 8.462, 15.977], [3.991, 9.643, 20.935], [7.833, 4.976, 17.114], [2.24, 9.688, 22.893], [2.242, 0.558, 21.419], [0.493, 6.921, 21.129], [9.243, 0.558, 21.417], [5.743, 1.997, 22.943], [5.742, 4.438, 22.895], [0.461, 0.394, 17.2], [9.26, 5.47, 19.286], [7.493, 3.142, 22.519], [3.993, 1.67, 21.13], [8.94, 7.334, 16.021], [3.992, 6.919, 21.132], [7.49, 4.393, 20.935], [2.24, 4.437, 22.895], [7.478, 3.88, 18.767], [9.243, 5.807, 21.42], [7.549, 9.853, 18.809], [3.63, 1.599, 12.502], [5.77, 5.538, 19.284], [1.867, 9.278, 14.075], [3.953, 4.435, 18.929], [9.242, 4.436, 22.892], [2.13, 0.224, 19.192], [9.267, 1.638, 16.794], [5.743, 9.688, 22.892], [2.161, 1.529, 17.495], [9.53, 6.872, 17.827], [3.993, 3.142, 22.52], [9.346, 3.015, 18.607], [7.567, 0.443, 10.851], [8.165, 10.208, 16.792], [2.418, 6.979, 17.125], [4.051, 9.805, 18.874], [0.909, 7.089, 11.708], [5.915, 1.191, 14.964], [10.238, 1.911, 13.202], [5.39, 6.858, 17.804], [5.64, 10.444, 12.619], [8.982, 2.115, 14.894], [4.022, 4.603, 15.554], [5.421, 3.114, 18.516], [8.743, 5.018, 12.78], [2.269, 8.198, 15.62], [0.691, 4.572, 15.197], [0.031, 8.512, 13.731], [7.085, 2.648, 14.095]]}, "structure_after_r2SCAN": {"cell_angstrom": [10.5, 10.5, 28.0], "elements": "O O O O O Si O Si O O O O Si O Si O Si O Si O O O O Si O Si Si Si O Si O O O Si O Si Si O Si Si O O Si O O Si O Si O O O O O O O Si Si O O O O Si O O O O O O Si O O Si O O O O Hf O Hf Hf Hf Hf O O O O O O O Hf O O O O O O Hf O Hf Hf O O O O O O Hf O O O O Hf O Hf O O O Hf O Hf O O O O Hf O O O O O Hf Hf Hf O O Hf Hf O O Hf O Hf Hf Hf O O O Zr Mg O O Mg Mg O O Mg O Mg O Zr O Mg", "tags": "111010001010100110011111111010010001111111010010001100111010000001000010112111222221212221211121221211112122112121212222221122122212111112112112111111111111111111", "positions_angstrom": [[4.58, 1.872, 10.127], [2.442, 7.79, 9.742], [6.094, 6.377, 15.703], [7.817, 4.798, 7.821], [1.589, 4.641, 10.973], [1.522, 1.25, 6.071], [5.402, 3.393, 7.564], [4.64, 0.647, 6.202], [3.608, 10.352, 14.41], [2.52, 8.545, 5.251], [3.946, 4.714, 9.576], [1.077, 5.396, 6.551], [4.432, 0.482, 9.27], [9.558, 6.74, 7.783], [8.636, 4.002, 6.665], [9.477, 0.921, 9.067], [2.357, 7.564, 11.329], [3.071, 0.876, 5.957], [10.462, 2.067, 8.424], [6.899, 8.457, 11.506], [2.653, 8.781, 12.318], [7.717, 6.8, 9.666], [6.158, 2.629, 12.327], [6.86, 4.955, 15.596], [10.059, 0.596, 11.71], [10.285, 7.104, 12.841], [6.356, 9.95, 11.206], [1.106, 8.886, 5.968], [7.681, 4.557, 14.274], [4.436, 5.568, 5.569], [0.708, 10.421, 5.508], [0.575, 2.849, 9.662], [4.964, 9.688, 5.568], [10.241, 6.297, 6.363], [1.336, 2.779, 5.465], [5.197, 10.282, 14.062], [3.18, 4.89, 10.991], [5.866, 8.931, 14.574], [4.722, 2.458, 11.671], [9.162, 0.164, 10.489], [3.398, 6.361, 11.62], [9.621, 5.064, 9.813], [2.011, 4.146, 6.097], [10.227, 5.73, 13.718], [1.316, 8.785, 7.595], [4.153, 4.334, 8.049], [3.995, 3.916, 11.962], [5.995, 3.208, 6.04], [0.04, 7.7, 5.585], [4.352, 5.691, 7.19], [3.874, 5.336, 17.127], [8.827, 6.905, 12.048], [7.597, 3.036, 5.934], [9.241, 5.176, 5.696], [2.977, 10.268, 9.111], [0.116, 4.041, 10.626], [8.201, 7.837, 10.812], [9.753, 3.099, 7.406], [9.201, 8.989, 10.304], [5.626, 4.54, 5.175], [3.855, 8.33, 7.49], [4.02, 8.399, 5.86], [4.667, 7.1, 5.124], [5.421, 1.825, 5.436], [1.115, 1.322, 7.616], [5.322, 9.845, 9.994], [2.792, 3.655, 7.451], [5.012, 0.698, 7.786], [2.661, 8.774, 8.512], [3.067, 4.83, 5.055], [5.732, 3.717, 15.587], [8.626, 5.834, 8.751], [3.667, 7.839, 17.98], [2.226, 5.37, 15.199], [2.102, 1.774, 22.811], [2.042, 5.376, 19.136], [2.651, 1.744, 14.065], [6.544, 8.125, 17.682], [7.352, 8.171, 22.384], [2.1, 5.585, 21.288], [0.352, 8.172, 22.386], [0.352, 2.921, 22.386], [7.352, 6.698, 20.996], [8.954, 8.237, 18.864], [0.351, 9.423, 20.801], [3.343, 2.56, 15.836], [0.352, 1.45, 20.996], [5.603, 7.026, 22.81], [0.352, 4.173, 20.803], [0.395, 3.972, 18.603], [9.1, 9.465, 22.757], [1.101, 0.562, 14.286], [7.248, 2.039, 17.284], [0.311, 5.323, 17.053], [9.101, 1.774, 22.81], [0.505, 2.778, 16.654], [3.852, 8.171, 22.387], [7.351, 1.449, 20.996], [5.274, 1.827, 16.695], [5.601, 5.585, 21.288], [3.855, 0.513, 17.234], [1.196, 3.096, 13.804], [2.21, 2.845, 18.649], [9.748, 3.575, 11.916], [2.101, 7.025, 22.812], [0.65, 7.738, 17.876], [5.601, 0.336, 21.285], [9.102, 7.024, 22.811], [5.689, 0.032, 19.15], [9.097, 0.253, 19.156], [3.85, 4.171, 20.805], [0.179, 9.487, 18.723], [7.351, 9.422, 20.8], [7.213, 8.318, 15.838], [3.85, 9.421, 20.802], [7.703, 4.865, 17.02], [2.099, 9.466, 22.76], [2.101, 0.336, 21.286], [0.352, 6.699, 20.997], [9.102, 0.336, 21.285], [5.602, 1.775, 22.81], [5.601, 4.217, 22.762], [0.315, 0.214, 17.092], [9.128, 5.275, 19.164], [7.352, 2.921, 22.386], [3.852, 1.449, 20.997], [8.803, 7.2, 15.895], [3.851, 6.698, 21.0], [7.349, 4.172, 20.803], [2.099, 4.216, 22.763], [7.353, 3.713, 18.638], [9.102, 5.586, 21.287], [7.411, 9.663, 18.679], [3.583, 1.569, 12.427], [5.63, 5.364, 19.159], [1.79, 9.2, 14.039], [3.816, 4.262, 18.791], [9.101, 4.214, 22.759], [1.991, 0.034, 19.062], [9.142, 1.474, 16.686], [5.602, 9.467, 22.759], [2.024, 1.345, 17.363], [9.368, 6.68, 17.689], [3.852, 2.921, 22.387], [9.215, 2.831, 18.482], [7.57, 0.425, 10.813], [8.015, 10.057, 16.668], [2.292, 6.818, 17.018], [3.914, 9.631, 18.74], [0.846, 7.056, 11.645], [5.851, 1.067, 14.875], [10.164, 1.833, 13.134], [5.262, 6.69, 17.676], [5.591, 10.441, 12.522], [8.883, 1.995, 14.803], [3.932, 4.505, 15.388], [5.288, 2.943, 18.403], [8.627, 4.957, 12.667], [2.218, 8.099, 15.562], [0.57, 4.453, 15.076], [-0.036, 8.423, 13.698], [7.019, 2.546, 14.037]]}, "run_times": ["melt and quench of 2 cells with the learned potential PET-MAD, 64 runs (162 atoms): 2,016 to 4,498 s each on 4 vCPUs (AMD EPYC, Intel Xeon).", "r²SCAN relaxation, 128 runs (162 atoms): 100 to 1,011 s each on 16 vCPUs (AMD EPYC, Intel Xeon).", "HSE06 single point, 4 runs (162 atoms): 415 to 846 s each on 16 vCPUs (AMD EPYC, Intel Xeon)."]}